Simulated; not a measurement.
{"formula": "SrAu6Ga2", "space_group": "C2/m", "property": "Mössbauer parameters", "of": {"nucleus": "197Au"}, "method": {"name": "r²SCAN", "program": "dft", "known_error": "Those of linear gold(I) were 11 to 38% too small, and those of square-planar gold(III) up to 1.9 mm/s off, most of all where the measured one is near zero."}, "notes": ["Spin–orbit coupling is left out, which can move the gradients at and beside Au. In our tests it moved some heavy elements' by next to nothing, and Bi's in Bi₂Se₃ by over half.", "The line was fitted to shifts from −1.47 to +2.45 mm/s, so one outside that range may be further off."], "values": {"sites": {"Au1": {"isomer_shift_mm_per_s": null, "quadrupole_splitting_mm_per_s": -2.19, "Vzz_1e21_V_per_m2": -20.0, "asymmetry": 0.45, "Vzz_axis": "at 58° to its shortest bond (to Ga)"}, "Au2": {"isomer_shift_mm_per_s": null, "quadrupole_splitting_mm_per_s": 2.3, "Vzz_1e21_V_per_m2": 20.0, "asymmetry": 0.74, "Vzz_axis": "at 59° to its shortest bond (to Ga)"}}}, "structure": {"cell": {"a": 9.908, "b": 6.983, "c": 5.416, "beta": 95.32}, "sites": [["Sr", "2a", 0, 0, 0], ["Au", "4h", 0, 0.2865, 0.5], ["Au", "8j", 0.2416, 0.2911, 0.2534], ["Ga", "4i", 0.3851, 0, 0.1119]], "relaxed_in": "r²SCAN", "starting_structure": "a calculated one from the Alexandria database"}, "ground_state": {"method": "r²SCAN", "program": "dft", "energy_above_hull_meV_per_atom": 63, "magnetic_order": "none"}, "notes_on_the_results": {"notes": ["The parameters are for atoms at rest. Velocities are for the γ ray of 77.3 keV. The splitting has the sign of eQVzz, for the ground level's tabulated quadrupole moment Q of +547 mb (Stone, IAEA, INDC(NDS)-0833, 2021). A site's number counts its element's sites in the structure's order.", "At Au1 the isomer shift comes out as +2.87 mm/s.", "At Au2 the isomer shift comes out as +2.61 mm/s.", "By Löwdin's projections in the DFT code, Au1's d orbitals hold 9.72 electrons, and dxy + dx²−y² − (dxz + dyz)/2 − dz² is +0.03, with z along the axis of Vzz; Au2's d orbitals hold 9.68 electrons, and dxy + dx²−y² − (dxz + dyz)/2 − dz² is −0.04, with z along the axis of Vzz. These counts move charge from anions to cations, so they compare only between sites with like neighbours, and to about 0.03 electron. A positive imbalance makes Vzz more positive, but uneven p orbitals, which aren't counted, often outweigh it.", "The isomer shift is against a source in Pt, from the density at the nucleus by a straight line that is fitted to the measured shifts of 12 sites. It misses those by nearly a fifth of their range, so the shift isn't given as a value."]}, "run_times": {"this_property": ["r²SCAN single point with electric field gradients (9 atoms, 2,112 k-points): 2.0 min on 16 vCPUs (Intel Xeon).", "r²SCAN single point with electric field gradients on a coarser k-mesh as a check (9 atoms, 1,134 k-points): 2.4 min on 4 vCPUs (Intel Xeon).", "r²SCAN single point (9 atoms, 490 k-points): 19 s on 16 vCPUs (AMD EPYC).", "Together these used 46 vCPU-minutes."]}}